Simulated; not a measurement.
{"formula": "Y2Mg2Co", "space_group": "C2/c", "property": "magnetic ordering temperature, exchange couplings and magnons", "method": {"name": "r²SCAN linear response, with a classical Monte Carlo", "program": "The DFT code and UppASD 6.0.2"}, "notes": ["The spins are turned slightly, with all the electrons free to relax, and the energy is mapped on E = −Σ J e·e over pairs of unit vectors, so a positive J favours parallel spins.", "The model leaves out anisotropy, which can hold a collinear order against a small gain.", "The Curie–Weiss temperature is much rougher than an ordering temperature, and can have the wrong sign where couplings compete.", "A coupling's neighbours are the number of such pairs that an atom of its first site has, on average.", "The remaining notes are on the crystal's structure and ground state.", "r²SCAN puts the magnetic metals Cr, Fe and Co too low in energy beside many of their compounds, so one that has been made can seem unstable, most of all where that element is among its competing phases.", "r²SCAN can give a metal moments that are too large, or that the real one lacks, and can choose the wrong order."], "caution": "Some of these results are doubtful; see the notes after them.", "structure": {"cell": {"a": 7.901, "b": 12.982, "c": 5.942, "beta": 127.43}, "sites": [["Y", "8f", 0.1827, 0.1621, 0.1635], ["Mg", "8f", 0.1804, 0.4253, 0.2302], ["Co", "4e", 0, 0.0013, 0.25]], "relaxed_in": "r²SCAN", "starting_structure": "a calculated one from the Alexandria database"}, "values": {"neel_temperature_K": null, "mean_field_temperature_K": null, "curie_weiss_temperature_K": -41, "model_keeps_the_order": false, "magnon_bandwidth_meV": null, "mean_spins_with_what_they_induce_μB": {"Co": 1.19}, "chief_couplings": [{"pair": "Co–Co", "distance_Å": 2.97, "neighbours": 2, "spins": "opposed", "J_meV": -23.2}, {"pair": "Co–Co", "distance_Å": 5.94, "neighbours": 2, "spins": "parallel", "J_meV": -1.3}, {"pair": "Co–Co", "distance_Å": 6.38, "neighbours": 2, "spins": "parallel", "J_meV": 10.8}, {"pair": "Co–Co", "distance_Å": 7.2, "neighbours": 2, "spins": "opposed", "J_meV": -2.1}, {"pair": "Co–Co", "distance_Å": 7.26, "neighbours": 2, "spins": "opposed", "J_meV": -4.9}, {"pair": "Co–Co", "distance_Å": 7.5, "neighbours": 2, "spins": "opposed", "J_meV": 2.3}, {"pair": "Co–Co", "distance_Å": 8.97, "neighbours": 2, "spins": "opposed", "J_meV": -1.7}]}, "ground_state": {"method": "r²SCAN", "program": "dft", "energy_above_hull_meV_per_atom": 111, "magnetic_order": "antiferromagnetic"}, "notes_on_the_results": {"notes": ["In this calculation it is a metal.", "All of one atom's couplings add up to: Co +70.1 meV. In such a sum each counts as positive where it favours this order. The model fades them out between 12 and 24 Å, and each sum is of the faded ones, though the chief couplings are given whole. In the model, parallel spins lie 40 meV per spin above this order, with the structure held.", "Cooled in UppASD, the model ends in a spiral or canted state, 0.45 meV per spin below this order. That gain is 1.3% of the cooled state's energy. In that state the Co–Co pairs at 2.97 Å that are opposed in this order have a mean cosine of −0.81, and the Co–Co pairs at 9.99 Å that are opposed in this order have a mean cosine of +0.31.", "In a classical Monte Carlo (UppASD) the cooled state orders at 138 K, against 274 K in mean field. Since that state isn't the collinear order that was calculated, neither of its temperatures is given as a value. Couplings from small turns may not hold so far from the calculated order, so they suggest only that turning some spins would lower it. Moments this small change their size as they turn, which the model leaves out, so the temperatures may be wrong by a factor of two or more.", "The response is on a k-mesh of 441 points, with a smearing of 0.1 eV.", "A metal's distant couplings converge slowly. In our test on 142 metals of up to 16 atoms, by the force theorem, a k-mesh 1.5 times as fine, with the couplings faded out by 36 Å, changed the mean-field temperature by a median 1%. It changed those stiffnesses and magnon speeds that we would give as values by a median 3%, and one in ten by over 14%, and it reversed the order's stability against small turns in 9 of the metals."]}, "run_times": {"this_property": ["r²SCAN single point (10 atoms, 75 k-points, spin-polarised, light settings): 26 s on 4 vCPUs (Intel Xeon).", "r²SCAN single point with exchange couplings (10 atoms, 441 k-points, spin-polarised): 12 min on 60 vCPUs (Intel Xeon).", "UppASD, classical Heisenberg Monte Carlo temperature scan with the model's ground state (2 spins and 482 couplings per cell, supercells of some thousands of spins): 5.6 min on 2 vCPUs (AMD EPYC).", "Together these used 12 vCPU-hours."]}}